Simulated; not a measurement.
{"formula": "ScTiCu4ZnAl", "space_group": "P4/mmm", "property": "orbital make-up of the electronic states", "method": {"name": "r²SCAN, with Löwdin's projections of the states", "program": "our DFT code", "known_error": "In our tests on 61 crystals, our DFT code and VASP agreed within 0.05 eV on a centre and 1 point on a share nine times in ten, but another choice of orbitals often changes a share by 10 to 60% of itself, and typically moves a centre by 0.1 eV, or by 0.3 for an early metal's d and 0.7 for a metal's p."}, "notes": ["Our DFT code projects the states on free atoms' orbitals, made orthogonal by Löwdin's method, and our own script averages over energy, so counts and shares are approximate.", "A shell's centre is the mean energy of the middle 80% of its filled states, over all its element's atoms, and its marks are the means around their 10% and 90% points. Its count includes its share of the bonds, so a formally empty shell has one too.", "In our tests against measurement (in arXiv:1505.05245 and arXiv:2007.11150), r²SCAN put the d states of Zn and Cd 1.6 to 3.2 eV too high.", "Energies are from the Fermi level, and states are counted down to −12 eV, or −17 for Sc 3d, Ti 3d, Zn 3d and Al 3p. A shell may have gaps between its marks, so its centre is a mean and needn't be a level. Weight in a distant band can pull a mark far out, and the centre too.", "Densities of states are of both spins, and are converged to about 5%, except beside narrow peaks and in dips. Those at the Fermi level are averaged over about 0.1 eV, so beside a steep edge they take in its tail.", "The rest of the states lies in shells that aren't named, such as most elements' outer s, or in no orbital, as between the atoms. Most metals' empty p shells aren't projected on, so their neighbours' counts and shares take in part of that weight.", "The d shell of Sc is wide enough to take in part of the neighbours' states, so its weight in the filled states and at the Fermi level can be too high."], "values": {"filled_shells": {"Sc 3d": {"electrons_per_atom": 2.2, "centre_eV": -2.25, "lower_mark_eV": -5.4, "upper_mark_eV": -0.2}, "Ti 3d": {"electrons_per_atom": 3.2, "centre_eV": -1.88, "lower_mark_eV": -4.8, "upper_mark_eV": -0.2}, "Cu 3d": {"electrons_per_atom": 9.7, "centre_eV": -3.46, "lower_mark_eV": -4.3, "upper_mark_eV": -2.6}, "Zn 3d": {"electrons_per_atom": 10.0, "centre_eV": -7.31, "lower_mark_eV": -7.4, "upper_mark_eV": -6.9}, "Al 3p": {"electrons_per_atom": 2.9, "centre_eV": -3.0, "lower_mark_eV": -5.9, "upper_mark_eV": -0.7}}, "states_at_the_fermi_level_per_eV_per_atom": 0.42, "mean_states_per_eV_per_atom_in_ranges_from_the_fermi_level": {"−1.5 to 0 eV": 0.53, "−0.3 to 0 eV": 0.51, "0 to 0.3 eV": 0.31, "0 to 1.5 eV": 0.45}, "shares_at_the_fermi_level_percent": {"Ti 3d": 34, "Sc 3d": 24, "Cu 3d": 14, "Al 3p": 7, "the rest": 21}, "states_at_the_fermi_level_per_eV_per_atom_of_its_element": {"Sc 3d": 0.81, "Ti 3d": 1.13, "Cu 3d": 0.11, "Zn 3d": 0.008, "Al 3p": 0.24}}, "structure": {"cell": {"a": 4.295, "c": 5.994}, "sites": [["Sc", "1a", 0, 0, 0], ["Ti", "1d", 0.5, 0.5, 0.5], ["Cu", "4i", 0, 0.5, 0.264], ["Zn", "1b", 0, 0, 0.5], ["Al", "1c", 0.5, 0.5, 0]], "relaxed_in": "r²SCAN", "starting_structure": "a calculated one from the Open Quantum Materials Database"}, "ground_state": {"method": "r²SCAN", "program": "our DFT code", "energy_above_hull_meV_per_atom": 2, "magnetic_order": "none"}, "notes_on_the_results": {"notes": ["Within 1.5 eV of the Fermi level the density of states, per eV and atom and averaged over about 0.1 eV, is highest (1.09) at +1.45 eV. Within 1.5 eV of the Fermi level it is lowest (0.25) at +0.30 eV."]}, "run_times": {"this_property": ["Our DFT code, r²SCAN single point with density of states (8 atoms, 384 k-points, 2,475-point k-mesh for the density of states): 42 s on 4 vCPUs (AMD EPYC)."]}}